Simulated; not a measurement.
{"formula": "Mg2NbN3", "space_group": "Cmc2_1", "property": "Bader charges", "method": {"name": "r²SCAN, with Bader's analysis of the density", "program": "our DFT code", "known_error": "In our tests on over 100 crystals, our DFT code's and VASP's mean charges of an element differed by 0.01 e in the median, and by about 0.3 e at most, in perchlorates, where our DFT code's match a calculation with all the electrons."}, "notes": ["Sites are numbered by element in the order of the structure's list, and are given only where an element's atoms differ by 0.05 e or more.", "A Bader charge is not an oxidation state: in a salt it's usually smaller, and in an alloy it also counts how the atoms share the space.", "Our own script averages the atoms' charges, and gives any maximum of the density on a bond between two like atoms of a non-metal or metalloid to those atoms.", "The remaining notes are on the crystal's structure and ground state.", "The gap in r²SCAN is typically 20 to 30% too narrow, by our tests."], "values": {"mean_charges_e": {"Mg": 1.71, "Nb": 2.33, "N": -1.92}, "charges_of_unlike_sites_e": {"N1": -1.84, "N2": -1.95}, "mean_basin_volumes_Å3": {"Mg": 5.3, "Nb": 11.6, "N": 18.9}}, "structure": {"cell": {"a": 10.131, "b": 5.967, "c": 5.22}, "sites": [["Mg", "8b", 0.1691, 0.1619, 0], ["Nb", "4a", 0, 0.331, 0.5001], ["N", "4a", 0, 0.3486, 0.8813], ["N", "8b", 0.1558, 0.1753, 0.403]], "relaxed_in": "r²SCAN", "starting_structure": "a calculated one from the Materials Project"}, "ground_state": {"method": "r²SCAN", "program": "our DFT code", "energy_above_hull_meV_per_atom": 44, "magnetic_order": "none"}, "notes_on_the_results": {"notes": ["The remaining notes are on the crystal's structure and ground state.", "The crystal lies 44 meV per atom above another structure of this formula, one from the Materials Project in space group C2/c."]}, "run_times": {"this_property": ["Our DFT code, r²SCAN single point with Bader charges (12 atoms, 240 k-points): 19 s on 4 vCPUs (AMD EPYC)."]}}